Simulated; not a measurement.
{"material": "amorphous SiO₂/largely crystalline HfO₂ with an oxide layer of 50% Ba and 50% Dy", "family": "dipole layers between amorphous silica and largely crystalline hafnia", "design": {"dopant": "Dy", "codopant": "Ba", "share": 50}, "added_cations_1e14_per_cm2": {"Ba": 3.63, "Dy": 3.63}, "method": "Learned potentials made this structure. NEP89 quenched the two films, and PET-MAD relaxed them, and then, with every mass set to 25 u, melted the middle of the stack at 5000 K, held it at 3200 K for 4.5 ps, cooled it to 1400 K in 9 ps and then to 100 K, and relaxed it. r²SCAN in our DFT code at 500 eV (PAW, Γ point, dipole correction) then relaxed it for up to 12 steps, towards 0.12 eV/Å. Atoms tagged 0 stayed where the potentials put them, and those tagged 2 moved as one body. The undoped stacks' and crystalline oxides' values were calculated beforehand in our DFT code, with the same PAW files. A threshold shift is the vacuum step of a blank, which is the same stack with a layer of HfO₂, less this stack's. The learned potential is poor for open 4f shells, so it melted Y in place of Dy, and only the DFT relaxation tells the two apart. There Dy is trivalent, with its 4f electrons held in the core, so their levels are left out of the gap.", "check_against_measurements": "This method missed its check: for six elements, differences between mean shifts were 0.32 V off, where 0.25 was allowed and predicting no change gives 0.44. That supports a large change's direction, and not its size. The other quantities are unchecked. No measured shift was compared for Ba. Measured with Dy alone, in other stacks: about −0.25 V from a 1 nm cap, of which an unknown share reached the interface (Van Elshocht et al., Journal of Vacuum Science and Technology B 27, 209, 2009).", "limits": "There is no silicon channel, gate metal or fixed charge, and the layer was put at the interface by hand. The potentials have no explicit long-range electrostatics. PET-MAD's energies favour large dipoles more than r²SCAN's do, so it probably exaggerates differences between layers. The slab's free faces can set its gap. The melt's height is fixed by an assumed volume for each oxide, which the added thickness mostly repeats.", "note": "This is one small glass. Its step scatters from glass to glass by 0.6 to 1.2 V, depending on the layer, so only the mean of many is a prediction. A state's shares are as our DFT code divides it among the atoms, and another division would give other shares.", "caution": "Some of these results are doubtful; see the notes after them.", "zero_of_the_shifts": "The blank only adds HfO₂ to HfO₂, which should shift nothing, yet its vacuum step lies 0.26 ± 0.05 V from that of the stack with no layer, for an unknown cause. So the zero of these shifts is unsure by about that much, and those from the blank were mostly more negative than the measured ones.", "threshold_shift_of_all_cells_V": {"mean": -0.98, "standard_error": 0.08, "cells": 128, "mean_from_the_stack_with_no_layer": -0.715}, "r2SCAN": {"vacuum_step_hafnia_less_silica_eV": 0.345, "slab_gap_eV": 3.394, "highest_filled_state_shares": {"Si": 0.0, "O": 0.93, "Hf": 0.03, "Ba": 0.03, "Dy": 0.02}, "lowest_empty_state_shares": {"Si": 0.2, "O": 0.69, "Hf": 0.0, "Ba": 0.08, "Dy": 0.03}, "threshold_shift_V": -1.764, "largest_force_left_eV_per_angstrom": 0.107, "dopants": {"Ba": {"effective_coordination_number": 5.32, "oxygen_bond_angstrom": 2.663, "share_of_its_oxygens_on_Si": 0.61, "share_of_its_oxygens_on_Hf": 0.39}, "Dy": {"effective_coordination_number": 5.14, "oxygen_bond_angstrom": 2.255, "share_of_its_oxygens_on_Si": 0.3, "share_of_its_oxygens_on_Hf": 0.7}}, "Si_O_Si_bridges": 44, "oxygens_on_one_Si": 8, "O_O_bonds": 0}, "structure_from_the_learned_potentials": {"cell_angstrom": [10.5, 10.5, 30.0], "elements": "Si O O Si Si Si Si O O Si Si O Si O O O O O O Si O O Si O O O O Si O Si O Si O O O O O O Si O O O Si O Si O Si Si O Si O Si Si O O Si O O O O O O O Si O Si O O O O O O O O O Hf Hf Hf O O O Hf O Hf O Hf O Hf Hf Hf O O O Hf O O Hf Hf O O Hf Hf O O O Hf O O Hf O O Hf O O O O O Hf Hf O O Hf O O Hf O O Hf Hf O O O O O O O O O O O Hf O O O Ba Dy O O O Ba O Dy O Dy Dy O O Ba O O O Ba", "tags": "000110000011010101110110011001011111011101001111100011011110010010101010121212222212222122112112112121211122111211212122112212222111211211211122111111111111111111", "positions_angstrom": [[0.76, 0.581, 6.178], [4.452, 4.374, 8.344], [8.65, 3.185, 7.067], [3.69, 3.433, 12.583], [10.212, 4.884, 10.643], [4.683, 7.5, 6.878], [5.706, 1.906, 6.271], [0.191, 9.733, 6.885], [2.17, 0.05, 5.526], [8.631, 1.666, 6.478], [7.059, 7.093, 11.336], [6.164, 5.856, 11.771], [9.533, 9.768, 8.027], [2.085, 6.94, 14.513], [4.379, 6.017, 6.265], [1.184, 4.299, 10.958], [1.183, 1.844, 7.103], [1.578, 0.371, 11.002], [9.224, 4.339, 11.792], [9.034, 1.042, 13.584], [5.341, 3.475, 6.006], [5.546, 10.032, 9.621], [8.541, 7.019, 13.928], [3.704, 10.429, 7.781], [3.813, 7.754, 8.233], [4.081, 7.978, 10.738], [10.216, 6.498, 10.458], [9.352, 4.511, 7.671], [2.787, 3.875, 6.367], [1.803, 5.788, 13.474], [4.206, 8.718, 5.887], [9.56, 4.22, 13.398], [10.038, 10.04, 9.565], [5.09, 2.973, 13.212], [10.009, 0.173, 14.537], [4.218, 10.306, 11.898], [7.197, 1.58, 5.728], [6.403, 8.599, 11.59], [2.539, 4.364, 10.013], [8.387, 7.188, 12.279], [8.646, 0.603, 7.721], [3.755, 3.928, 11.02], [1.56, 3.396, 7.315], [2.054, 3.38, 8.86], [3.086, 7.431, 9.593], [3.078, 4.684, 13.442], [0.777, 7.541, 11.087], [3.059, 0.884, 11.307], [1.665, 8.154, 9.86], [7.62, 7.162, 8.026], [9.89, 1.242, 5.485], [4.726, 0.668, 8.811], [5.076, 9.215, 10.958], [2.886, 1.995, 12.483], [8.622, 8.436, 8.023], [0.028, 10.316, 11.088], [7.27, 6.869, 9.637], [3.836, 1.417, 9.962], [7.2, 7.434, 14.705], [9.582, 4.357, 9.267], [0.354, 4.46, 7.036], [0.199, 8.86, 11.846], [4.675, 0.869, 5.551], [4.265, 4.461, 6.72], [7.461, 0.719, 13.948], [3.661, 10.243, 6.156], [2.733, 5.887, 9.623], [8.454, 5.859, 7.442], [1.683, 6.664, 12.088], [5.608, 1.663, 7.888], [9.27, 2.691, 13.803], [6.298, 7.531, 7.139], [10.2, 3.274, 18.757], [6.562, 1.597, 24.513], [7.696, 8.651, 20.348], [5.124, 1.596, 22.987], [6.188, 1.643, 19.325], [10.38, 5.091, 22.983], [6.236, 10.345, 22.7], [9.007, 5.09, 24.451], [3.71, 6.851, 22.508], [10.374, 1.595, 22.984], [4.717, 3.144, 18.843], [5.122, 8.597, 22.993], [3.708, 10.349, 22.505], [7.71, 10.344, 24.085], [8.969, 3.336, 22.5], [3.427, 6.866, 20.404], [7.712, 6.843, 24.085], [7.713, 3.34, 24.083], [2.142, 6.922, 18.768], [7.268, 3.493, 19.146], [3.751, 8.601, 24.465], [1.043, 1.562, 18.926], [7.37, 6.347, 19.093], [8.962, 6.846, 22.5], [0.984, 8.62, 18.986], [3.482, 10.35, 20.445], [1.31, 8.596, 24.512], [9.771, 5.084, 20.764], [2.46, 6.846, 24.089], [8.943, 3.212, 20.32], [6.245, 3.344, 22.692], [4.906, 1.629, 20.93], [2.172, 3.339, 18.896], [3.452, 3.352, 20.46], [0.996, 3.343, 22.692], [6.568, 5.092, 24.513], [8.79, 10.346, 20.247], [2.308, 8.597, 20.608], [4.947, 9.056, 16.91], [2.461, 3.343, 24.086], [10.169, 10.352, 18.715], [10.154, 6.924, 18.721], [0.989, 6.845, 22.699], [4.831, 8.659, 20.832], [0.987, 10.346, 22.699], [8.876, 6.964, 20.273], [2.457, 10.347, 24.089], [9.003, 8.596, 24.455], [2.256, 10.264, 18.806], [3.386, 10.4, 16.88], [3.752, 1.596, 24.461], [3.718, 3.342, 22.504], [5.872, 5.044, 18.823], [6.237, 6.846, 22.701], [1.316, 5.093, 24.512], [10.374, 8.596, 22.985], [5.128, 5.093, 22.988], [1.652, 8.948, 16.802], [4.746, 6.8, 18.889], [10.181, 8.632, 20.757], [8.959, 10.346, 22.498], [4.902, 5.008, 20.776], [10.17, 1.57, 20.771], [6.563, 8.595, 24.515], [9.807, 7.78, 14.52], [2.34, 1.57, 20.579], [1.31, 1.599, 24.514], [2.28, 5.132, 20.523], [1.02, 5.116, 18.76], [7.653, 1.532, 20.697], [3.756, 5.094, 24.457], [9.002, 1.59, 24.458], [6.253, 4.084, 9.955], [1.154, 9.05, 14.711], [8.582, 5.306, 14.129], [4.601, 1.545, 16.119], [4.723, 0.19, 18.865], [3.5, 6.928, 16.579], [1.836, 4.924, 17.0], [3.355, 3.281, 17.026], [2.007, 1.538, 17.089], [5.038, 0.857, 14.195], [5.973, 8.694, 18.929], [3.209, 10.139, 14.819], [5.193, 4.864, 16.922], [8.164, 9.508, 16.073], [7.365, 0.094, 18.599], [9.536, 0.727, 11.989], [0.548, 4.776, 13.673], [5.96, 5.207, 14.454]]}, "structure_after_r2SCAN": {"cell_angstrom": [10.5, 10.5, 30.0], "elements": "Si O O Si Si Si Si O O Si Si O Si O O O O O O Si O O Si O O O O Si O Si O Si O O O O O O Si O O O Si O Si O Si Si O Si O Si Si O O Si O O O O O O O Si O Si O O O O O O O O O Hf Hf Hf O O O Hf O Hf O Hf O Hf Hf Hf O O O Hf O O Hf Hf O O Hf Hf O O O Hf O O Hf O O Hf O O O O O Hf Hf O O Hf O O Hf O O Hf Hf O O O O O O O O O O O Hf O O O Ba Dy O O O Ba O Dy O Dy Dy O O Ba O O O Ba", "tags": "000110000011010101110110011001011111011101001111100011011110010010101010121212222212222122112112112121211122111211212122112212222111211211211122111111111111111111", "positions_angstrom": [[0.76, 0.581, 6.178], [4.452, 4.374, 8.344], [8.65, 3.185, 7.067], [3.758, 3.467, 12.514], [10.266, 4.909, 10.615], [4.683, 7.5, 6.878], [5.706, 1.906, 6.271], [0.191, 9.733, 6.885], [2.17, 0.05, 5.526], [8.631, 1.666, 6.478], [7.096, 7.087, 11.334], [6.235, 5.823, 11.762], [9.533, 9.768, 8.027], [2.167, 7.028, 14.438], [4.379, 6.017, 6.265], [1.231, 4.318, 10.922], [1.183, 1.844, 7.103], [1.622, 0.369, 10.981], [9.314, 4.392, 11.8], [9.138, 1.103, 13.521], [5.341, 3.475, 6.006], [5.552, 10.026, 9.606], [8.617, 7.065, 13.898], [3.704, 10.429, 7.781], [3.813, 7.754, 8.233], [4.109, 7.959, 10.732], [10.264, 6.52, 10.4], [9.352, 4.511, 7.671], [2.787, 3.875, 6.367], [1.921, 5.827, 13.452], [4.206, 8.718, 5.887], [9.712, 4.263, 13.39], [10.064, 10.053, 9.543], [5.182, 2.934, 13.015], [10.126, 0.242, 14.448], [4.24, 10.322, 11.863], [7.197, 1.58, 5.728], [6.419, 8.588, 11.582], [2.581, 4.389, 9.968], [8.444, 7.199, 12.238], [8.646, 0.603, 7.721], [3.806, 3.988, 10.962], [1.56, 3.396, 7.315], [2.054, 3.38, 8.86], [3.093, 7.44, 9.593], [3.22, 4.737, 13.398], [0.803, 7.56, 11.073], [3.088, 0.914, 11.298], [1.695, 8.194, 9.856], [7.62, 7.162, 8.026], [9.89, 1.242, 5.485], [4.726, 0.668, 8.811], [5.093, 9.207, 10.95], [2.888, 2.07, 12.417], [8.622, 8.436, 8.023], [0.071, 10.334, 11.06], [7.273, 6.875, 9.627], [3.859, 1.445, 9.948], [7.247, 7.398, 14.649], [9.582, 4.357, 9.267], [0.354, 4.46, 7.036], [0.215, 8.88, 11.817], [4.675, 0.869, 5.551], [4.265, 4.461, 6.72], [7.567, 0.77, 13.854], [3.661, 10.243, 6.156], [2.7, 5.91, 9.549], [8.454, 5.859, 7.442], [1.718, 6.666, 12.046], [5.608, 1.663, 7.888], [9.35, 2.746, 13.777], [6.298, 7.531, 7.139], [10.413, 3.448, 18.537], [6.795, 1.772, 24.302], [7.929, 8.817, 20.108], [5.357, 1.771, 22.776], [6.414, 1.823, 19.131], [10.613, 5.267, 22.772], [6.47, 10.52, 22.489], [9.24, 5.265, 24.24], [3.944, 7.027, 22.296], [10.607, 1.771, 22.773], [4.93, 3.308, 18.638], [5.355, 8.772, 22.781], [3.942, 10.524, 22.293], [7.943, 10.52, 23.874], [9.202, 3.511, 22.288], [3.668, 7.046, 20.189], [7.945, 7.019, 23.874], [7.946, 3.516, 23.872], [2.403, 7.105, 18.542], [7.486, 3.663, 18.945], [3.984, 8.776, 24.254], [1.244, 1.736, 18.745], [7.618, 6.479, 18.91], [9.195, 7.021, 22.289], [1.213, 8.774, 18.802], [3.705, 10.525, 20.25], [1.543, 8.772, 24.301], [10.016, 5.252, 20.551], [2.693, 7.021, 23.878], [9.17, 3.393, 20.106], [6.478, 3.519, 22.48], [5.131, 1.798, 20.718], [2.377, 3.51, 18.695], [3.667, 3.522, 20.254], [1.229, 3.519, 22.481], [6.801, 5.267, 24.301], [9.017, 10.519, 20.043], [2.539, 8.763, 20.414], [5.233, 9.318, 16.632], [2.694, 3.519, 23.875], [10.39, 10.514, 18.512], [10.395, 7.081, 18.52], [1.222, 7.021, 22.488], [5.063, 8.841, 20.616], [1.22, 10.522, 22.487], [9.115, 7.125, 20.079], [2.69, 10.522, 23.878], [9.236, 8.771, 24.244], [2.468, 10.436, 18.622], [3.556, 10.578, 16.729], [3.986, 1.772, 24.25], [3.951, 3.518, 22.292], [6.095, 5.214, 18.644], [6.47, 7.022, 22.49], [1.549, 5.268, 24.301], [10.607, 8.772, 22.774], [5.362, 5.268, 22.777], [1.855, 9.084, 16.67], [5.002, 6.993, 18.664], [10.407, 8.8, 20.549], [9.192, 10.522, 22.287], [5.14, 5.184, 20.557], [10.399, 1.751, 20.545], [6.796, 8.77, 24.304], [9.862, 7.882, 14.458], [2.562, 1.745, 20.376], [1.543, 1.774, 24.302], [2.52, 5.315, 20.302], [1.262, 5.309, 18.542], [7.881, 1.705, 20.491], [3.989, 5.27, 24.246], [9.236, 1.766, 24.246], [6.296, 4.047, 9.986], [1.267, 9.132, 14.647], [8.789, 5.376, 14.13], [4.753, 1.714, 15.91], [4.935, 0.356, 18.654], [3.836, 7.124, 16.331], [2.076, 5.109, 16.784], [3.542, 3.456, 16.84], [2.207, 1.697, 16.893], [5.183, 0.844, 14.088], [6.193, 8.885, 18.748], [3.324, 10.231, 14.673], [5.387, 5.009, 16.746], [8.221, 9.582, 15.974], [7.583, 0.278, 18.393], [9.596, 0.798, 11.917], [0.72, 4.752, 13.653], [6.259, 4.952, 14.419]]}, "notes_on_the_results": {"known_limit": "Where our DFT code holds a lanthanide's 4f shell in the core, it uses pslibrary's PAW files with an added f projector. That projector was set by agreement with VASP, so a repeat in VASP isn't wholly independent. "}, "run_times": ["melt and quench of 2 cells with the learned potential PET-MAD, 64 runs (162 atoms): 2,044 to 5,319 s each on 4 vCPUs (AMD EPYC, Intel Xeon).", "r²SCAN relaxation in our DFT code, 128 runs (162 atoms): 120 to 1,355 s each on 16 vCPUs (AMD EPYC, Intel Xeon).", "HSE06 single point in our DFT code, 4 runs (162 atoms): 487 to 841 s each on 16 vCPUs (AMD EPYC)."]}